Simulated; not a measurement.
{"material": "amorphous SiO₂/largely crystalline HfO₂ with an oxide layer of 50% Nb and 50% Tb", "family": "dipole layers between amorphous silica and largely crystalline hafnia", "design": {"dopant": "Nb", "codopant": "Tb", "share": 50}, "added_cations_1e14_per_cm2": {"Nb": 3.63, "Tb": 3.63}, "method": "Learned potentials made this structure. NEP89 quenched the two films, and PET-MAD relaxed them, and then, with every mass set to 25 u, melted the middle of the stack at 5000 K, held it at 3200 K for 4.5 ps, cooled it to 1400 K in 9 ps and then to 100 K, and relaxed it. r²SCAN in our DFT code at 500 eV (PAW, Γ point, dipole correction) then relaxed it for up to 12 steps, towards 0.12 eV/Å. Atoms tagged 0 stayed where the potentials put them, and those tagged 2 moved as one body. The undoped stacks' and crystalline oxides' values were calculated beforehand in our DFT code, with the same PAW files. A threshold shift is the vacuum step of a blank, which is the same stack with a layer of HfO₂, less this stack's. The learned potential is poor for open 4f shells, so it melted Y in place of Tb, and only the DFT relaxation tells the two apart. There Tb is trivalent, with its 4f electrons held in the core, so their levels are left out of the gap.", "check_against_measurements": "This method missed its check: for six elements, differences between mean shifts were 0.32 V off, where 0.25 was allowed and predicting no change gives 0.44. That supports a large change's direction, and not its size. The other quantities are unchecked. No measured shift was compared for Nb. No measured shift was compared for Tb.", "limits": "There is no silicon channel, gate metal or fixed charge, and the layer was put at the interface by hand. The potentials have no explicit long-range electrostatics. PET-MAD's energies favour large dipoles more than r²SCAN's do, so it probably exaggerates differences between layers. The slab's free faces can set its gap. The melt's height is fixed by an assumed volume for each oxide, which the added thickness mostly repeats.", "note": "This is one small glass. Its step scatters from glass to glass by 0.6 to 1.2 V, depending on the layer, so only the mean of many is a prediction. A state's shares are as our DFT code divides it among the atoms, and another division would give other shares.", "caution": "Some of these results are doubtful; see the notes after them.", "zero_of_the_shifts": "The blank only adds HfO₂ to HfO₂, which should shift nothing, yet its vacuum step lies 0.26 ± 0.05 V from that of the stack with no layer, for an unknown cause. So the zero of these shifts is unsure by about that much, and those from the blank were mostly more negative than the measured ones. This layer's mean shift is negative from the blank and positive from the stack with no layer, so the calculation doesn't show which way it moves a threshold.", "threshold_shift_of_all_cells_V": {"mean": -0.138, "standard_error": 0.072, "cells": 128, "mean_from_the_stack_with_no_layer": 0.127}, "r2SCAN": {"vacuum_step_hafnia_less_silica_eV": -1.008, "slab_gap_eV": 3.889, "highest_filled_state_shares": {"O": 0.95, "Si": 0.0, "Hf": 0.05, "Tb": 0.0, "Nb": 0.0}, "lowest_empty_state_shares": {"O": 0.32, "Si": 0.01, "Hf": 0.03, "Tb": 0.03, "Nb": 0.62}, "threshold_shift_V": -0.653, "largest_force_left_eV_per_angstrom": 0.112, "dopants": {"Nb": {"effective_coordination_number": 4.38, "oxygen_bond_angstrom": 1.898, "share_of_its_oxygens_on_Si": 0.24, "share_of_its_oxygens_on_Hf": 0.29}, "Tb": {"effective_coordination_number": 5.49, "oxygen_bond_angstrom": 2.275, "share_of_its_oxygens_on_Si": 0.15, "share_of_its_oxygens_on_Hf": 0.55}}, "Si_O_Si_bridges": 44, "oxygens_on_one_Si": 8, "O_O_bonds": 0}, "structure_from_the_learned_potentials": {"cell_angstrom": [10.5, 10.5, 30.0], "elements": "O O O O O O Si O O O O Si O Si O O O O O O Si Si O O O Si O O Si Si O O Si O O O Si Si O O O Si O Si O Si O O O O O Si Si Si O O Si Si O Si O Si O Si O O O Si O O O Si O Hf Hf O O Hf O Hf Hf O O Hf O O Hf O O O O O Hf Hf Hf O O O O O O Hf O Hf O O O Hf O Hf O Hf Hf Hf O O Hf O O O O O O Hf O O O O O O O O Hf O O O Hf Hf O O Hf Hf O O O O O O O Tb O O O O O Nb Nb O Nb Tb Nb O O Tb Tb O O O", "tags": "011100101001001010101011100101000010110010110100011001110010010011011101122211221122222221111111222122221222111221111121211112221121122121222111111111111111111111111111", "positions_angstrom": [[5.513, 0.102, 5.779], [9.647, 0.767, 10.142], [10.314, 6.057, 12.462], [4.031, 3.62, 13.219], [1.048, 9.253, 6.543], [4.401, 6.578, 8.667], [4.316, 3.622, 9.927], [0.268, 1.223, 5.738], [1.407, 5.87, 15.886], [9.171, 1.807, 7.724], [7.974, 6.078, 5.61], [4.358, 2.181, 12.562], [6.774, 4.021, 6.588], [9.333, 6.546, 8.352], [7.677, 3.182, 14.508], [2.059, 8.61, 8.856], [8.239, 1.871, 12.17], [5.366, 3.629, 8.67], [9.553, 6.588, 9.954], [2.837, 3.448, 9.23], [5.076, 7.762, 9.662], [8.251, 4.642, 6.388], [4.278, 4.925, 10.958], [5.362, 5.946, 13.14], [5.818, 9.6, 12.75], [6.03, 10.327, 8.793], [4.247, 4.987, 6.625], [6.425, 0.006, 10.343], [10.263, 1.562, 8.877], [2.29, 8.712, 10.423], [8.074, 7.434, 7.797], [4.642, 2.486, 6.371], [9.298, 1.867, 6.104], [9.106, 3.44, 5.666], [0.159, 0.681, 12.549], [2.879, 0.58, 6.278], [6.741, 9.332, 11.462], [0.308, 6.359, 10.977], [4.71, 0.629, 8.252], [7.489, 8.835, 5.683], [2.005, 10.216, 10.963], [4.408, 0.924, 6.662], [1.252, 7.684, 11.102], [1.699, 0.993, 11.906], [7.22, 0.104, 7.74], [4.09, 5.121, 12.592], [5.75, 8.758, 8.556], [9.016, 5.047, 7.778], [2.831, 7.26, 6.722], [1.533, 2.477, 11.273], [8.351, 9.69, 11.878], [1.318, 0.357, 6.658], [1.547, 7.996, 7.449], [1.449, 3.566, 10.065], [10.434, 0.398, 15.748], [1.218, 5.1, 10.477], [7.268, 7.373, 6.364], [4.265, 6.544, 7.045], [6.338, 7.871, 10.784], [5.257, 3.793, 7.057], [1.049, 0.831, 8.195], [5.92, 6.679, 14.503], [5.643, 7.14, 6.403], [7.098, 10.354, 6.128], [4.622, 2.38, 10.958], [3.855, 8.308, 10.611], [0.276, 7.023, 7.732], [9.197, 0.624, 11.69], [2.675, 5.804, 13.076], [0.178, 3.079, 9.236], [8.124, 0.929, 5.466], [7.334, 1.874, 13.581], [3.863, 4.634, 18.934], [0.413, 1.8, 24.103], [0.414, 7.055, 24.102], [5.666, 2.953, 24.525], [9.03, 3.046, 16.924], [5.657, 3.338, 19.167], [9.167, 8.204, 24.526], [9.164, 9.64, 22.998], [0.414, 0.763, 20.443], [0.527, 1.969, 18.623], [2.158, 8.202, 24.528], [7.413, 7.056, 24.106], [7.413, 0.551, 22.517], [3.912, 0.55, 22.515], [2.163, 4.389, 23.005], [5.664, 8.204, 24.534], [9.164, 5.762, 24.475], [5.727, 4.649, 20.788], [5.63, 1.912, 20.678], [9.196, 7.084, 20.471], [7.318, 4.174, 16.481], [2.253, 8.591, 19.057], [7.437, 0.818, 20.432], [7.204, 7.394, 18.793], [7.417, 3.277, 22.71], [3.913, 5.802, 22.52], [0.416, 5.793, 22.522], [7.215, 10.009, 18.936], [0.415, 3.268, 22.712], [3.913, 7.053, 24.106], [5.66, 0.513, 24.472], [2.162, 9.638, 22.996], [10.355, 7.358, 14.698], [0.413, 8.517, 22.703], [2.166, 5.76, 24.476], [5.665, 4.393, 23.0], [2.092, 7.118, 20.522], [3.944, 0.772, 20.417], [9.174, 9.965, 20.867], [5.663, 9.641, 23.002], [9.167, 4.391, 23.004], [7.405, 6.013, 20.295], [5.647, 7.157, 20.736], [0.568, 7.263, 18.482], [2.21, 3.378, 19.223], [5.597, 9.88, 20.913], [2.161, 2.95, 24.533], [2.254, 9.84, 20.754], [3.914, 3.276, 22.716], [3.959, 7.502, 18.851], [2.153, 4.602, 20.865], [3.906, 6.05, 20.384], [2.388, 1.676, 16.756], [9.162, 0.51, 24.47], [3.914, 8.524, 22.717], [0.413, 0.543, 22.518], [7.358, 4.674, 18.599], [9.298, 1.945, 20.561], [7.412, 5.803, 22.522], [3.941, 2.146, 18.828], [5.675, 8.615, 19.3], [9.164, 2.952, 24.53], [5.662, 5.762, 24.474], [4.112, 10.06, 18.741], [7.414, 1.807, 24.099], [0.381, 5.976, 20.339], [7.412, 8.524, 22.715], [2.162, 0.508, 24.468], [3.912, 1.803, 24.101], [9.223, 3.285, 19.019], [2.163, 1.921, 20.634], [0.46, 9.964, 18.877], [2.083, 9.347, 17.094], [7.429, 2.246, 19.018], [9.098, 4.599, 20.722], [0.454, 3.996, 14.162], [9.034, 5.636, 16.618], [9.755, 2.363, 15.035], [0.487, 4.532, 18.879], [8.139, 0.7, 14.37], [7.095, 7.798, 14.308], [5.796, 2.975, 17.035], [6.295, 5.582, 15.591], [5.251, 9.418, 14.619], [0.986, 5.719, 14.005], [3.882, 10.5, 15.025], [10.377, 6.811, 16.629], [4.557, 1.03, 16.894], [1.121, 0.424, 17.163], [6.216, 10.021, 16.053], [9.331, 8.47, 16.794], [8.788, 9.08, 14.829], [9.007, 8.694, 18.99], [3.062, 1.194, 12.791], [5.74, 1.7, 13.305], [4.656, 7.654, 14.967]]}, "structure_after_r2SCAN": {"cell_angstrom": [10.5, 10.5, 30.0], "elements": "O O O O O O Si O O O O Si O Si O O O O O O Si Si O O O Si O O Si Si O O Si O O O Si Si O O O Si O Si O Si O O O O O Si Si Si O O Si Si O Si O Si O Si O O O Si O O O Si O Hf Hf O O Hf O Hf Hf O O Hf O O Hf O O O O O Hf Hf Hf O O O O O O Hf O Hf O O O Hf O Hf O Hf Hf Hf O O Hf O O O O O O Hf O O O O O O O O Hf O O O Hf Hf O O Hf Hf O O O O O O O Tb O O O O O Nb Nb O Nb Tb Nb O O Tb Tb O O O", "tags": "011100101001001010101011100101000010110010110100011001110010010011011101122211221122222221111111222122221222111221111121211112221121122121222111111111111111111111111111", "positions_angstrom": [[5.513, 0.102, 5.779], [9.69, 0.697, 10.103], [10.332, 5.882, 12.412], [4.084, 3.401, 13.205], [1.048, 9.253, 6.543], [4.401, 6.578, 8.667], [4.322, 3.53, 9.919], [0.268, 1.223, 5.738], [1.433, 5.378, 15.79], [9.171, 1.807, 7.724], [7.974, 6.078, 5.61], [4.398, 1.985, 12.507], [6.774, 4.021, 6.588], [9.333, 6.546, 8.352], [7.731, 2.798, 14.509], [2.059, 8.61, 8.856], [8.242, 1.652, 12.122], [5.366, 3.629, 8.67], [9.568, 6.565, 9.951], [2.837, 3.448, 9.23], [5.087, 7.738, 9.644], [8.251, 4.642, 6.388], [4.32, 4.794, 10.968], [5.451, 5.636, 13.154], [6.03, 9.318, 12.75], [6.03, 10.327, 8.793], [4.247, 4.987, 6.625], [6.442, -0.084, 10.354], [10.263, 1.562, 8.877], [2.302, 8.653, 10.423], [8.074, 7.434, 7.797], [4.642, 2.486, 6.371], [9.298, 1.867, 6.104], [9.106, 3.44, 5.666], [0.189, 0.588, 12.522], [2.879, 0.58, 6.278], [6.845, 9.175, 11.38], [0.328, 6.297, 10.962], [4.71, 0.629, 8.252], [7.489, 8.835, 5.683], [2.004, 10.156, 10.926], [4.408, 0.924, 6.662], [1.269, 7.625, 11.113], [1.722, 0.922, 11.878], [7.22, 0.104, 7.74], [4.136, 4.903, 12.596], [5.75, 8.758, 8.556], [9.016, 5.047, 7.778], [2.831, 7.26, 6.722], [1.583, 2.417, 11.264], [8.464, 9.497, 11.71], [1.318, 0.357, 6.658], [1.547, 7.996, 7.449], [1.46, 3.532, 10.072], [10.442, -0.135, 15.66], [1.263, 5.079, 10.427], [7.268, 7.373, 6.364], [4.265, 6.544, 7.045], [6.385, 7.739, 10.696], [5.257, 3.793, 7.057], [1.049, 0.831, 8.195], [5.989, 6.233, 14.581], [5.643, 7.14, 6.403], [7.098, 10.354, 6.128], [4.612, 2.238, 10.898], [3.876, 8.273, 10.614], [0.276, 7.023, 7.732], [9.248, 0.463, 11.636], [2.712, 5.569, 13.045], [0.163, 3.066, 9.274], [8.124, 0.929, 5.466], [7.362, 1.547, 13.528], [3.892, 3.886, 18.882], [0.451, 0.99, 24.045], [0.452, 6.245, 24.043], [5.704, 2.143, 24.466], [9.047, 2.469, 16.878], [5.713, 2.595, 19.141], [9.206, 7.394, 24.468], [9.203, 8.83, 22.939], [0.439, 0.009, 20.403], [0.517, 1.225, 18.566], [2.197, 7.392, 24.469], [7.451, 6.246, 24.048], [7.451, -0.26, 22.458], [3.951, -0.26, 22.456], [2.202, 3.579, 22.946], [5.702, 7.394, 24.475], [9.202, 4.952, 24.416], [5.764, 3.88, 20.744], [5.678, 1.137, 20.63], [9.239, 6.303, 20.452], [7.337, 3.628, 16.47], [2.285, 7.852, 18.978], [7.473, 0.059, 20.376], [7.239, 6.635, 18.763], [7.455, 2.467, 22.652], [3.952, 4.992, 22.461], [0.455, 4.983, 22.463], [7.23, 9.259, 18.887], [0.453, 2.457, 22.654], [3.951, 6.243, 24.047], [5.699, -0.298, 24.413], [2.201, 8.828, 22.938], [10.388, 6.928, 14.673], [0.452, 7.707, 22.645], [2.205, 4.95, 24.418], [5.703, 3.583, 22.942], [2.116, 6.354, 20.439], [3.986, -0.005, 20.366], [9.213, 9.197, 20.821], [5.701, 8.831, 22.944], [9.206, 3.581, 22.945], [7.442, 5.259, 20.276], [5.671, 6.388, 20.688], [0.575, 6.56, 18.43], [2.246, 2.613, 19.161], [5.616, 9.092, 20.856], [2.2, 2.139, 24.474], [2.308, 9.056, 20.69], [3.952, 2.466, 22.657], [3.984, 6.744, 18.8], [2.194, 3.824, 20.808], [3.928, 5.288, 20.329], [2.395, 0.994, 16.765], [9.201, -0.3, 24.412], [3.953, 7.714, 22.658], [0.451, -0.267, 22.46], [7.411, 3.957, 18.589], [9.321, 1.177, 20.508], [7.451, 4.993, 22.464], [4.002, 1.412, 18.811], [5.698, 7.843, 19.249], [9.202, 2.142, 24.471], [5.7, 4.952, 24.416], [4.148, 9.316, 18.66], [7.452, 0.996, 24.041], [0.42, 5.2, 20.297], [7.451, 7.714, 22.657], [2.2, -0.302, 24.41], [3.951, 0.992, 24.042], [9.247, 2.543, 18.973], [2.194, 1.143, 20.556], [0.516, 9.243, 18.826], [2.053, 8.648, 17.0], [7.463, 1.489, 18.949], [9.136, 3.817, 20.678], [0.437, 3.628, 13.983], [9.07, 5.09, 16.556], [9.836, 1.915, 14.964], [0.531, 3.782, 18.831], [8.187, 0.338, 14.244], [7.15, 7.349, 14.35], [5.832, 2.371, 16.996], [6.314, 5.097, 15.643], [5.347, 8.947, 14.538], [0.997, 5.348, 13.908], [3.954, 10.008, 14.91], [10.404, 6.278, 16.561], [4.614, 0.407, 16.868], [1.109, -0.261, 17.104], [6.323, 9.588, 15.94], [9.394, 7.955, 16.777], [8.827, 8.678, 14.844], [9.042, 7.937, 18.984], [3.081, 1.041, 12.776], [5.77, 1.439, 13.209], [4.735, 7.214, 15.04]]}, "notes_on_the_results": {"known_limit": "Where our DFT code holds a lanthanide's 4f shell in the core, it uses pslibrary's PAW files with an added f projector. That projector was set by agreement with VASP, so a repeat in VASP isn't wholly independent. "}, "run_times": ["melt and quench of 2 cells with the learned potential PET-MAD, 64 runs (168 atoms): 2,110 to 5,756 s each on 4 vCPUs (AMD EPYC, Intel Xeon).", "r²SCAN relaxation in our DFT code, 128 runs (168 atoms): 141 to 1,227 s each on 16 vCPUs (AMD EPYC, Intel Xeon).", "HSE06 single point in our DFT code, 4 runs (168 atoms): 643 to 1,823 s each on 16 vCPUs (AMD EPYC, Intel Xeon)."]}